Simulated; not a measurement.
{"formula": "YCu2F8", "space_group": "I422", "property": "orbital make-up of the electronic states", "method": {"name": "r²SCAN, with Löwdin's projections of the states", "program": "our DFT code", "known_error": "In our tests on 61 crystals, our DFT code and VASP agreed within 0.05 eV on a centre and 1 point on a share nine times in ten, but another choice of orbitals often changes a share by 10 to 60% of itself, and typically moves a centre by 0.1 eV, or by 0.3 for an early metal's d and 0.7 for a metal's p."}, "notes": ["Our DFT code projects the states on free atoms' orbitals, made orthogonal by Löwdin's method, and our own script averages over energy, so counts and shares are approximate.", "A shell's centre is the mean energy of the middle 80% of its filled states, over all its element's atoms, and its marks are the means around their 10% and 90% points. Its count includes its share of the bonds, so a formally empty shell has one too.", "What a shell has below the lowest energy that is counted, as in the 2s bands of N, O and F, is left out, so its count can be short.", "Energies are from the Fermi level, and states are counted down to −12 eV. A shell may have gaps between its marks, so its centre is a mean and needn't be a level. Weight in a distant band can pull a mark far out, and the centre too.", "Densities of states are of both spins, and are converged to about 5%, except beside narrow peaks and in dips. Those at the Fermi level are averaged over about 0.1 eV, so beside a steep edge they take in its tail.", "The rest of the states lies in shells that aren't named, such as most elements' outer s, or in no orbital, as between the atoms. Most metals' empty p shells aren't projected on, so their neighbours' counts and shares take in part of that weight.", "The d shell of Y is wide enough to take in part of the neighbours' states, so its weight in the filled states and at the Fermi level can be too high.", "The remaining notes are on the crystal's structure and ground state.", "Without a U, r²SCAN can turn an insulating oxide or halide with moments into a metal.", "r²SCAN can give a metal moments that are too large, or that the real one lacks, and can choose the wrong order."], "caution": "The crystal's structure or ground state is in some doubt; see the notes after the results.", "values": {"filled_shells": {"Y 4d": {"electrons_per_atom": 0.9, "centre_eV": -4.2, "lower_mark_eV": -5.8, "upper_mark_eV": -2.0}, "Cu 3d": {"electrons_per_atom": 9.0, "centre_eV": -2.39, "lower_mark_eV": -5.3, "upper_mark_eV": -1.0}, "F 2p": {"electrons_per_atom": 5.6, "centre_eV": -3.48, "lower_mark_eV": -5.4, "upper_mark_eV": -1.6}}, "states_at_the_fermi_level_per_eV_per_atom": 0.59, "mean_states_per_eV_per_atom_in_ranges_from_the_fermi_level": {"−1.5 to 0 eV": 0.75, "−0.3 to 0 eV": 0.32, "0 to 0.3 eV": 0.28, "0 to 1.5 eV": 0.18}, "shares_at_the_fermi_level_percent": {"F 2p": 50, "Cu 3d": 46, "Y 4d": 1, "the rest": 3}, "states_at_the_fermi_level_per_eV_per_atom_of_its_element": {"Y 4d": 0.062, "Cu 3d": 1.51, "F 2p": 0.41}}, "structure": {"cell": {"a": 5.345, "c": 10.095}, "sites": [["Y", "2a", 0, 0, 0], ["Cu", "4d", 0, 0.5, 0.25], ["F", "16k", 0.1596, 0.3146, 0.8749]], "relaxed_in": "r²SCAN", "starting_structure": "a calculated one from the Alexandria database"}, "ground_state": {"method": "r²SCAN", "program": "our DFT code", "energy_above_hull_meV_per_atom": 93, "magnetic_order": "ferromagnetic", "kind_of_order_is_decided_in_this_method": false}, "notes_on_the_results": {"notes": ["Within 1.5 eV of the Fermi level the density of states, per eV and atom and averaged over about 0.1 eV, is highest (2.23) at −1.20 eV. It stays above half of that from −1.58 to −1.07 eV, which reaches beyond those 1.5 eV. Unaveraged, it is under 0.002, as in a gap or a very light band, from about +0.22 to +1.07 eV.", "The remaining notes are on the crystal's structure and ground state.", "The magnetic order is undecided, since the lowest states are too close to rank with confidence.", "The ground state's Fermi level lies about 0.3 eV above a gap of about 0.4 eV, with 1 electron between them for every 11 atoms, and about 0.2 eV below a gap of about 0.9 eV, with 1 hole between them for every 11 atoms."]}, "run_times": {"this_property": ["Our DFT code, r²SCAN single point with density of states (11 atoms, 8×8×8 k-mesh, 14×14×14 k-mesh for the density of states, spin-polarised): 62 s on 16 vCPUs (AMD EPYC)."]}}